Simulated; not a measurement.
{"formula": "Ba5SrO6", "space_group": "C2/m", "property": "large polarons", "method": {"name": "r²SCAN, by Fröhlich's model and Feynman's solution of it, from the band masses, the Born charges and the vibrations at Γ", "program": "dft", "known_error": "In our tests on six simple semiconductors and halides, the electrons' coupling lay within 20% of the value that follows from measurements in five (listed by Devreese, arXiv:cond-mat/0004497) and was half of it in CuCl (whose measured phonon we took from memory), and holes, edges of d or f bands and compounds of Pb, Bi or Po weren't tested."}, "notes": ["Masses are in electron masses, at the polar phonons' energy from each band edge, and α is the Fröhlich coupling. The model leaves out short-range forces, which can trap a carrier whatever its α.", "Here k is in the reciprocal vectors of the cell that is given.", "The remaining notes are on the crystal's structure and ground state.", "The gap in r²SCAN is typically 20 to 30% too narrow, by our tests."], "structure": {"cell": {"a": 6.717, "b": 11.636, "c": 6.706, "beta": 109.49}, "sites": [["Ba", "2a", 0, 0, 0], ["Ba", "4g", 0, 0.3355, 0], ["Ba", "4h", 0, 0.1672, 0.5], ["Sr", "2d", 0, 0.5, 0.5], ["O", "4i", 0.2611, 0, 0.7452], ["O", "8j", 0.2415, 0.3398, 0.7439]], "relaxed_in": "r²SCAN", "starting_structure": "a calculated one from the Alexandria database"}, "values": {"electron_frohlich_coupling": null, "electron_polaron_binding_meV": null, "electron_polaron_mass_m_e": null, "hole_frohlich_coupling": 5.07, "hole_polaron_binding_meV": 276, "hole_polaron_mass_m_e": null, "mean_longitudinal_polar_phonon_meV": 50}, "ground_state": {"method": "r²SCAN", "program": "dft", "energy_above_hull_meV_per_atom": 13, "magnetic_order": "none"}, "notes_on_the_results": {"notes": ["ε∞ is 3.84 and ε₀ is 48.0, and 1/ε∞ − 1/ε₀, as a mean over directions, is 0.240. The longitudinal polar modes that screen most lie at about 52 meV.", "Electrons, at the zone-boundary point k = (0, 1, 0): the conductivity mass is 0.51, and α uses ⟨√m⟩² = 0.55. Summed over the polar modes, α is 2.92, and with a mean phonon of 50 meV the length √(ħ/2mω) is 11.8 Å. The polaron is bound by 153 meV, and its mass is 1.0. By direction and band, the masses run from about 0.39 to 1.2 or more, so one mass stands for them only roughly. None of these numbers for the electrons counts as a value, since in r²SCAN another valley at the zone-boundary point k = (0.5, 0.5, −0.5), or a flat stretch of the band, lies within 0.05 eV of their edge, and the model leaves that out.", "Holes, at the zone-boundary point k = (0, 1, 0): the conductivity mass is 1.0, and α uses ⟨√m⟩² = 1.7. Summed over the polar modes, α is 5.07, and with a mean phonon of 50 meV the length √(ħ/2mω) is 6.8 Å. The polaron is bound by 276 meV, and its mass is 22. With the band's anisotropy, the coupling is taken to add to the polaron's mass as α = 7.49 would in a round band. By direction and band, the masses run from about 0.40 to 6.3 or more, so one mass stands for them only roughly. The polaron's mass counts as no value, since at so strong a coupling it rises steeply with any error in α, and the carrier may trap itself. Another valley at the zone-boundary point k = (0.5, 0.5, −0.5), 0.06 eV further from the gap, is left out."]}, "run_times": {"this_property": ["r²SCAN DFPT Γ-point phonons, permittivity and Born charges with their ground state (12 atoms, 4×4×4 k-mesh, further k-points of its own for the field's response): 95 s on 4 vCPUs (Intel Xeon 6975P-C).", "r²SCAN single point with band energies (12 atoms, 36 k-points, bands at 105 k-points): 10 s on 16 vCPUs (AMD EPYC).", "r²SCAN single point with band energies, 3 runs (12 atoms, 36 k-points): from 11 s (bands at 8 k-points) to 12 s (bands at 17 k-points) on 4 vCPUs (AMD EPYC), summing to 35 s.", "Together these used 11 vCPU-minutes."]}}